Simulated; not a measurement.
{"formula": "InVO4", "space_group": "P2/c", "property": "point defect", "of": {"defect": "interstitial V"}, "method": {"name": "HSE06 supercell at one k-point, with the atoms held where r²SCAN left them after a search in PBEsol, and corrected for its size", "program": "VASP 6.6.1, with our DFT code for the band gap and the permittivities, and pydefect 0.10.1 for the correction", "known_error": "This sort of defect wasn't checked systematically, but donors' levels deeper than 0.1 eV were 0.3 eV from measured ones on average, and anion vacancies' 0.5 eV."}, "notes": ["Charges from +5 to +1 were calculated, in a supercell of 96 atoms whose images lie 11.0 Å apart. There, at one mean-value k-point, away from Γ, VASP relaxed 25 defect structures with PBEsol, and then, with r²SCAN, the best at each charge that the defect held. A relaxation stops, often at its first step in the second functional, once it is predicted to gain under 4 meV more in the first or 8 meV in the second, and that gain is counted. One that runs out of steps may have up to 50 meV left. The size correction (after Kumagai and Oba) uses a static permittivity of 19 to 47 by axis.", "VASP then ran HSE06 on five of the defect's structures and on the perfect cell, with the atoms held. Those are the states that were stable in r²SCAN or might become so, with any other spin that lay lowest in PBEsol but that neither of the two could hold, and the hybrid hasn't tested any other charge. The valence-band top is the perfect cell's highest level, moved by r²SCAN's step from its k-point to the true top, and the gap of 3.0 eV is HSE06's by our DFT code.", "Only its likeliest places were calculated, so a lower one may have been missed. Only the nearest neighbours are listed, so longer bonds may be left out.", "In such a compound of V, HSE06's gap may be too wide as well as too narrow, and the levels' depths err with it.", "The remaining notes are on the crystal's structure and ground state.", "A real form can lie above another if it is made at high pressure or temperature. DFT can also misrank two forms, as r²SCAN puts rutile above anatase, and hcp Co above bcc.", "The gap in r²SCAN is typically 20 to 30% too narrow, by our tests."], "caution": "Some of these results are doubtful; see the notes after them.", "values": {"host_band_gap_eV": 3.04, "stable_charges": [5, 4, 1, 0], "further_charges_may_be_stable": true, "transition_levels": [{"charges": "+5/+4", "above_valence_band_eV": 1.56, "below_conduction_band_eV": 1.48}, {"charges": "+4/+1", "above_valence_band_eV": 1.65, "below_conduction_band_eV": 1.38}, {"charges": "+1/0", "above_valence_band_eV": null, "below_conduction_band_eV": null}]}, "structure": {"cell": {"a": 4.737, "b": 5.632, "c": 4.942, "beta": 92.15}, "sites": [["In", "2e", 0, 0.2005, 0.25], ["V", "2f", 0.5, 0.6809, 0.25], ["O", "4g", 0.2515, 0.1235, 0.611], ["O", "4g", 0.2897, 0.4032, 0.0441]], "relaxed_in": "r²SCAN", "starting_structure": "a calculated one from the Materials Project"}, "ground_state": {"method": "r²SCAN", "program": "our DFT code", "energy_above_hull_meV_per_atom": 57, "magnetic_order": "none"}, "notes_on_the_results": {"notes": ["As the Fermi level rises through the gap, the defect's charge goes from +5 to +4, then +1, then 0. (+5/+4) lies 1.56 eV above the valence-band top and 1.48 eV below the conduction-band bottom. (+4/+1) lies 1.65 eV above the valence-band top and 1.38 eV below the conduction-band bottom. It takes more than one electron at once (negative U), and there the charge +3 lies 0.12 eV higher and +2 lies 0.37 eV higher. (+1/0) isn't settled: at a charge of 0, a further electron may well be held like the one before it, but this method can't show by how much. It isn't known whether the defect can turn negative.", "Counting from the valence-band top, the study from r²SCAN's energies, in the same gap, has (+5/+4) at 1.76 eV; (+4/+3) at 1.91 eV; (+3/+2) at 2.14 eV; (+2/+1) at 2.29 eV; (+1/0) not settled.", "At a charge of +4, with one unpaired electron and 79% of the atoms' spin on one V, it has 6 O at 1.77 to 2.12 Å. At a charge of +1, with two unpaired electrons and 89% of the atoms' spin on four V, it has 6 O at 1.91 to 1.96 Å. At a charge of +5, it has 6 O at 1.75 to 2.10 Å.", "At a charge of +2, HSE06 leaves a force of 1.6 eV/Å, net of any in the perfect cell, on an atom of a localised state that misses being stable by 0.37 eV, so that state might gain up to some tenths of an eV by relaxing.", "Where V has a partly filled d or f shell, its levels are less sure, since its structures and spins come from semilocal functionals, and a hybrid too can misplace such a shell. At a charge of +5 the correction for the cell's size is 1.9 eV. It takes the charge as a point, and hasn't been tested here at so high a charge, so what rests on that state is less sure than usual.", "The remaining notes are on the crystal's structure and ground state.", "The crystal lies 57 meV per atom above another structure of this formula, a measured one (COD 2106117) in space group Cmcm."]}, "run_times": {"this_property": ["Our DFT code, r²SCAN single point (12 atoms, 72 k-points): 10 s on 4 vCPUs (AMD EPYC).", "Our DFT code, HSE06 single point with band energies (12 atoms, 72 k-points, bands at 2 k-points): 41 s on 16 vCPUs (AMD EPYC).", "Our DFT code, r²SCAN single point with band energies (12 atoms, 160 k-points, bands at 4 k-points): 9 s on 4 vCPUs (AMD EPYC).", "Our DFT code, r²SCAN DFPT Γ-point phonons, permittivity and Born charges with their ground state (12 atoms, 108 k-points, further k-points of its own for the field's response): 29 s on 16 vCPUs (AMD EPYC).", "pydefect, finite-size charge corrections, 35 runs: 1 to 4 s each on 4 vCPUs, summing to 75 s.", "Its runs, timed or not, include those on the perfect crystal, and the semilocal search for the defect's structures."]}}